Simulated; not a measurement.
{"formula": "Rb2Zn3(SeO3)4", "space_group": "P2_1/c", "property": "an insulator's quasiparticle gap, with spin–orbit coupling", "method": {"name": "G₀W₀ with spin–orbit coupling, starting from the crystal as relaxed in r²SCAN", "program": "dft", "run_in": "G₀W₀ with spin–orbit coupling", "as_run": ["G₀W₀ from r²SCAN, by the DFT code, on the structure that r²SCAN relaxed in the DFT code, with the screening's full dependence on frequency and without phonons. Each band edge is then moved as spin–orbit coupling moves it in r²SCAN. G₀W₀'s gap includes the effect of the self-energy's off-diagonal terms."], "by_quantity": ["band gap, least direct gap: G₀W₀ from r²SCAN, plus r²SCAN's shift by spin–orbit coupling"], "in_general": "One step of many-body perturbation theory corrects the band edges, usually r²SCAN's. With elements beyond Ni, each then moves as spin–orbit coupling moves it in r²SCAN. Excitons and phonons are left out. On 23 heavy-atom crystals it missed measured gaps by 0.2 eV on average and 0.9 at worst, mostly too wide. Beyond those, CsF's was 0.8 too narrow. Those tests extrapolated the basis, where this calculation takes the DFT code's correction for it, and their errors needn't hold where compact d or f levels form a band edge. None of these tests had the self-energy's off-diagonal terms. The DFT code calculates the quasiparticle levels, and r²SCAN's with and without the coupling. Our own scripts extrapolate the first in k-points, apply the DFT code's correction for the incomplete basis and the effect of its off-diagonal terms, interpolate them onto the crystal's denser bands, and add the coupling's effect.", "caveats": ["No parameter was fitted to measurement, but r²SCAN is G₀W₀'s usual start here because it came nearest to measured gaps in tests, which may have included this crystal."]}, "caution": "Some of these results are doubtful; see the notes after them.", "structure": {"cell": {"a": 14.11, "b": 7.082, "c": 14.855, "beta": 94.82}, "sites": [["Rb", "4e", 0.0032, 0.1271, 0.3352], ["Rb", "4e", 0.4953, 0.6605, 0.1717], ["Zn", "4e", 0.1043, 0.1572, 0.0776], ["Zn", "4e", 0.2591, 0.1081, 0.7727], ["Zn", "4e", 0.3864, 0.118, 0.0799], ["Se", "4e", 0.1193, 0.6083, 0.404], ["Se", "4e", 0.2457, 0.5569, 0.7257], ["Se", "4e", 0.255, 0.0119, 0.5581], ["Se", "4e", 0.3841, 0.6705, 0.4064], ["O", "4e", 0.016, 0.7222, 0.3705], ["O", "4e", 0.0781, 0.0909, 0.9501], ["O", "4e", 0.1432, 0.0788, 0.5779], ["O", "4e", 0.1464, 0.532, 0.3008], ["O", "4e", 0.1752, 0.5602, 0.6268], ["O", "4e", 0.2057, 0.1396, 0.2767], ["O", "4e", 0.3005, 0.2109, 0.5146], ["O", "4e", 0.3104, 0.4956, 0.1647], ["O", "4e", 0.3547, 0.0142, 0.1972], ["O", "4e", 0.3715, 0.0458, 0.8566], ["O", "4e", 0.4067, 0.6196, 0.5176], ["O", "4e", 0.4927, 0.7427, 0.3773]], "relaxed_in": "r²SCAN", "starting_structure": "a measured one from the Crystallography Open Database"}, "values": {"band_gap_by_G₀W₀_plus_r²SCAN's_shift_by_spin–orbit_coupling_in_eV": 7.05, "least_direct_gap_by_G₀W₀_plus_r²SCAN's_shift_by_spin–orbit_coupling_in_eV": 7.08, "excess_of_the_least_direct_gap_over_the_band_gap_by_G₀W₀_plus_r²SCAN's_shift_by_spin–orbit_coupling_in_eV": 0.02}, "notes_on_the_results": {"notes": ["G₀W₀ from r²SCAN, by the DFT code, on the structure that r²SCAN relaxed in the DFT code, with the screening's full dependence on frequency and without phonons. Each band edge is then moved as spin–orbit coupling moves it in r²SCAN. G₀W₀'s gap includes the effect of the self-energy's off-diagonal terms.", "Band gap in G₀W₀, with spin–orbit coupling: 7.05 eV, indirect, from Γ to the zone-boundary point k = (0.5, 0, 0). At their nearest, the two edges' k-points lie 0.22 Å⁻¹ apart. The least direct gap is 7.08 eV, at Γ. Other k-points, in another valley or along a flat band, lie so near an edge in energy that whether the gap is direct is too close to tell. Taken at face value, the valence band is 0.04 eV lower at the zone-boundary point k = (0, 0.5, 0) than at Γ, and the conduction band is about as high at a point near k = (0.5, 0.33, 0) as at the zone-boundary point k = (0.5, 0, 0). Here k is in the reciprocal axes of the conventional cell. Without the coupling the band gap is 7.06 eV. The steps and the error that follow are of that gap.", "In r²SCAN, G₀W₀'s two edge states lie 4.68 eV apart. With bare exact exchange in place of r²SCAN's exchange and correlation they would lie 13.4 eV apart, so screening and the bands' mixing together take back 6.3 eV. The quasiparticles' weights Z are 0.79 at the top and 0.84 at the bottom.", "Convergence: 4 k-points, with the screening and the empty bands cut off at 100 eV, give an unconverged 6.73 eV between the two states that form the edges once the basis is corrected, but before the bands mix. Extrapolating the mesh, from 2 and 4 points, changes that by −0.01 eV. The DFT code's own correction for the incomplete basis, taken from two further runs on that finer mesh, one without it and one with it and with the program's own choice of bands and screening cutoff, changes it by +0.40 eV. The self-energy's off-diagonal terms, which let the bands mix, are from one more run on that mesh, and change the gap by −0.06 eV. An edge lies between the mesh's points, where the correction is interpolated. The numerical error is about ±0.25 eV, mostly from the basis. That error's share from the basis isn't measured for this crystal, but is taken as 40% of the correction, and at least 0.25 eV. That of the mixing isn't estimated, and is left out.", "Where r²SCAN mixes Zn's filled 3d levels into the valence top, the off-diagonal terms can undo part of that and raise the top, though no second code has checked by how much. The weights Z, the gaps between the same states and any remark on the bands' order are for the states before they mix. The compact d levels of Zn converge very slowly with the basis in GW, so where they form a band edge, the gap rests on the DFT code's correction for that basis, and may be off by a few tenths of an eV. But its accuracy isn't established for Zn, where the error may be larger.", "The self-energy's off-diagonal terms, which G₀W₀ usually leaves out, are included here. They change its band gap by −0.06 eV, and that figure may be off by an amount that isn't measured for this crystal."], "on_the_method": {"caveats": ["Where r²SCAN mixes Zn's filled 3d levels into the valence top, the off-diagonal terms can undo part of that and raise the top, though no second code has checked by how much. The weights Z, the gaps between the same states and any remark on the bands' order are for the states before they mix. The compact d levels of Zn converge very slowly with the basis in GW, so where they form a band edge, the gap rests on the DFT code's correction for that basis, and may be off by a few tenths of an eV. But its accuracy isn't established for Zn, where the error may be larger.", "The self-energy's off-diagonal terms, which G₀W₀ usually leaves out, are included here. They change its band gap by −0.06 eV, and that figure may be off by an amount that isn't measured for this crystal.", "An edge lies between the mesh's points, where the correction is interpolated. The numerical error is about ±0.25 eV, mostly from the basis. That error's share from the basis isn't measured for this crystal, but is taken as 40% of the correction, and at least 0.25 eV. That of the mixing isn't estimated, and is left out."], "uncertainty_of_the_calculation": {"band gap": "0.25 eV"}}}, "run_times": {"this_calculation": ["G₀W₀@r²SCAN quasiparticle energies with their ground state, 2 runs (84 atoms, 3,739 bands, 100 eV screening cutoff): 84 s (2 k-points) and 3.3 min (4 k-points) on 60 vCPUs.", "G₀W₀@r²SCAN quasiparticle energies without the basis correction, with their ground state (84 atoms, 4 k-points, 3,739 bands, 100 eV screening cutoff): 4.9 min on 60 vCPUs (Intel Xeon).", "G₀W₀@r²SCAN quasiparticle energies with the basis correction, with their ground state (84 atoms, 4 k-points, 2,219 bands, 101 eV screening cutoff): 3.6 min on 60 vCPUs (Intel Xeon).", "G₀W₀@r²SCAN quasiparticle energies with the basis correction and off-diagonal terms, with their ground state (84 atoms, 4 k-points, 2,219 bands, 101 eV screening cutoff): 3.1 min on 60 vCPUs (Intel Xeon).", "r²SCAN single point with band energies, 2 runs (84 atoms, 8 k-points): 39 s (bands at 1 k-point) and 97 s (bands at 3 k-points) on 16 vCPUs (Intel Xeon).", "r²SCAN+SOC single point with band energies (84 atoms, 8 k-points, with a search for the band edges over many further k-points): 11 min on 16 vCPUs (Intel Xeon).", "Together these used 20 vCPU-hours."]}}